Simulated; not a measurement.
{"formula": "GdInI", "space_group": "P-3m1", "property": "Bader charges", "method": {"name": "r²SCAN+rVV10, with Bader's analysis of the density", "program": "our DFT code", "known_error": "In our tests on over 100 crystals, our DFT code's and VASP's mean charges of an element differed by 0.01 e in the median, and by about 0.3 e at most, in perchlorates, where our DFT code's match a calculation with all the electrons."}, "notes": ["A Bader charge is not an oxidation state: in a salt it's usually smaller, and in an alloy it also counts how the atoms share the space.", "Our own script averages the atoms' charges, and gives any maximum of the density on a bond between two like atoms of a non-metal or metalloid to those atoms.", "The values leave out spin–orbit coupling.", "The remaining notes are on the crystal's structure and ground state.", "r²SCAN+rVV10 can choose the wrong magnetic order, or give one to a crystal that really has none."], "caution": "The crystal's structure or ground state is in some doubt; see the notes after the results.", "values": {"mean_charges_e": {"Gd": 1.59, "In": -0.88, "I": -0.71}, "mean_basin_volumes_Å3": {"Gd": 20.3, "In": 30.0, "I": 49.4}}, "structure": {"cell": {"a": 4.495, "c": 11.423}, "sites": [["Gd", "2c", 0, 0, 0.1898], ["In", "2d", "1/3", "2/3", 0.0421], ["I", "2d", "1/3", "2/3", 0.6453]], "relaxed_in": "r²SCAN+rVV10", "starting_structure": "a calculated one, made by putting other elements into a structure from the Materials Project or the Crystallography Open Database and relaxing it with the learned potential PET-OMat"}, "ground_state": {"method": "r²SCAN+rVV10", "program": "our DFT code", "energy_above_hull_meV_per_atom": 33, "magnetic_order": "antiferromagnetic"}, "notes_on_the_results": {"notes": ["The remaining notes are on the crystal's structure and ground state.", "A non-collinear magnetic order, of which none was calculated, is likely to be lower.", "In r²SCAN+rVV10, a gap as narrow as this crystal's is often half the real one, or less."]}, "run_times": {"this_property": ["Our DFT code, r²SCAN+rVV10 single point with Bader charges (12 atoms, 288 k-points, spin-polarised): 76 s on 16 vCPUs (Intel Xeon)."]}}